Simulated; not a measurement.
{"formula": "Ba2Ag2CuZnF14", "space_group": "C2/c", "property": "electric field gradients and quadrupole couplings", "method": {"name": "r²SCAN+U (U = 3 eV on Cu)", "program": "dft", "known_error": "In our tests on 74 crystals, none a known magnet or with a U, 83 quadrupole couplings lay typically 10% from the measured ones, but small ones can be far off, and in four salts with nearly degenerate d orbitals Fe's Mössbauer splittings were mostly 1.6 to 3 times too large."}, "notes": ["The gradients are for atoms at rest. Vzz is the tensor's principal value of largest size. A coupling is the size of eQVzz/h, for the isotope's tabulated quadrupole moment Q (Stone, IAEA, INDC(NDS)-0833, 2021). A site's number counts its element's sites in the structure's order.", "The remaining notes are on the crystal's structure and ground state.", "r²SCAN+U can choose the wrong magnetic order, or give one to a crystal that really has none.", "Where Cu is beyond divalent, the gap and the moments can be false: r²SCAN with a U gave both to LaCuO₃, whose films are paramagnetic metals (Wang et al., arXiv:2504.07369, 2025)."], "caution": "Some of these results are doubtful; see the notes after them.", "structure": {"cell": {"a": 14.109, "b": 5.235, "c": 14.85, "beta": 90.51}, "sites": [["Ag", "8f", 0.1169, 0.4823, 0.3732], ["Ba", "8f", 0.1847, 0.4222, 0.1206], ["Cu", "4a", 0, 0, 0], ["Zn", "4e", 0, 0.9481, 0.25], ["F", "8f", 0.0131, 0.3675, 0.6669], ["F", "8f", 0.0424, 0.0889, 0.1181], ["F", "8f", 0.0757, 0.3057, 0.494], ["F", "8f", 0.1108, 0.1771, 0.281], ["F", "8f", 0.1372, 0.2003, 0.9553], ["F", "8f", 0.1773, 0.3058, 0.7713], ["F", "8f", 0.2463, 0.1001, 0.5877]], "relaxed_in": "r²SCAN+U (U = 3 eV on Cu)", "starting_structure": "a calculated one from the Materials Project"}, "values": {"sites": {"Ag": {"Vzz_1e21_V_per_m2": -2.54, "asymmetry": 0.28}, "Ba": {"Vzz_1e21_V_per_m2": -3.92, "asymmetry": 0.54, "isotope": "137Ba", "quadrupole_coupling_size_MHz": 22.4, "highest_NQR_line_MHz": 11.7}, "Cu": {"Vzz_1e21_V_per_m2": -22.1, "asymmetry": 0.26, "Vzz_axis": "at 89° to its shortest bond (to F)", "isotope": "63Cu", "quadrupole_coupling_size_MHz": 117, "highest_NQR_line_MHz": 59.4}, "Zn": {"Vzz_1e21_V_per_m2": 3.05, "asymmetry": 0.46, "isotope": "67Zn", "quadrupole_coupling_size_MHz": 9.01, "highest_NQR_line_MHz": 2.6}, "F1": {"Vzz_1e21_V_per_m2": 11.9, "asymmetry": 0.85}, "F2": {"Vzz_1e21_V_per_m2": 9.8, "asymmetry": 0.47}, "F3": {"Vzz_1e21_V_per_m2": 12.5, "asymmetry": 0.66}, "F4": {"Vzz_1e21_V_per_m2": 12.6, "asymmetry": 0.39}, "F5": {"Vzz_1e21_V_per_m2": 12.5, "asymmetry": 0.21}, "F6": {"Vzz_1e21_V_per_m2": 13.8, "asymmetry": 0.09}, "F7": {"Vzz_1e21_V_per_m2": 14.4, "asymmetry": 0.16}}}, "ground_state": {"method": "r²SCAN+U", "program": "dft", "energy_above_hull_meV_per_atom": 43, "magnetic_order": "antiferromagnetic"}, "notes_on_the_results": {"notes": ["By Löwdin's projections, Cu's d orbitals hold 9.14 electrons, and dxy + dx²−y² − (dxz + dyz)/2 − dz² is −0.76, with z along the axis of Vzz. These counts move charge from anions to cations, so they compare only between sites with like neighbours, and to about 0.03 electron. A positive imbalance makes Vzz more positive, but uneven p orbitals, which aren't counted, often outweigh it.", "The gradients are those of the magnetic state, whose order, uneven filling of the orbitals or slight distortion can give a site a gradient or an asymmetry that the structure's symmetry forbids. Where it makes a site's atoms differ, the largest is given. Vzz runs from −3.92 to −3.78 at Ba. An NQR line leaves out the hyperfine field of that order, which would split it.", "Where the asymmetry is near 1, Vzz's sign and axis say little.", "The remaining notes are on the crystal's structure and ground state.", "The electrons with a U may settle in several states, and this is the lowest that a search found in this cell.", "The crystal has moments on Ag, which has no U, and in our tests on such compounds the gap in r²SCAN+U was typically a third of HSE06's."]}, "run_times": {"this_property": ["r²SCAN+U single point with electric field gradients (80 atoms, 48 k-points, spin-polarised): 17 min on 16 vCPUs (Intel Xeon).", "r²SCAN+U single point (80 atoms, 48 k-points, spin-polarised): 5.8 min on 32 vCPUs (Intel Xeon).", "Together these used 7.6 vCPU-hours."]}}